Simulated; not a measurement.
{"series": "Ti(CH3CH(CH2)CH3)I3* → TiI3* + CH3CH(CH2)CH3* (CH3CH(CH2)CH3 is isobutyl, C4H9), on the clean faces of conductors", "what_changes": "the face", "about": "These values are gathered from the members' own records, and the series may have further members that aren't given here. A pair of members is compared in the methods that have both. The methods disagree on it if two put it in opposite orders, each by more than any stated margin, and it's otherwise too close to tell if one is within that margin. Signs are counted likewise. A percentage is null where the mean size is within the margin. Agreement between methods doesn't show that they're right.", "quantities": [{"quantity": "the reaction's energy, in eV", "methods_and_checks": ["Plane-wave PAW DFT. rev-vdW-DF2 made the structures and vibrations, from starts that learned potentials proposed, and r²SCAN+rVV10, optB88-vdW and RPBE are single points on those structures. optB88-vdW is close kin to rev-vdW-DF2, so their agreement shows little, and RPBE has no dispersion, so it binds large fragments too weakly. A star marks what is adsorbed. Each fragment is alone in its cell on a clean face, where a film that grows is crowded and rough. Energies are electronic, with no zero-point energy unless they say so. Against 9 binding energies of H, O and small molecules on Ru, Rh and Ir, derived from measurements, the mean absolute error was 0.33 eV (29% of the mean size) in rev-vdW-DF2, 0.49 (43%) in r²SCAN+rVV10, 0.33 (29%) in optB88-vdW and 0.29 (25%) in RPBE. In rev-vdW-DF2, all of them were too strong. RPBE's error is mostly that of NH₃ and two alkanes, which it binds too weakly or not at all. In rev-vdW-DF2, 7 differences between them of over 0.2 eV (0.61 on average) were 25% off, and 100% had the right sign. So rev-vdW-DF2 missed our pass mark (0.2 eV and 25%, with differences under 50% off and 85% right in sign). Trends between faces are barely tested. No measured case had a halogen, a precursor or a large ligand, or was on Mo or a compound. In all 26 whole reactions that were checked against tabulated enthalpies (of metal halides, carbonyls and RuO₄), all four methods put the way from the gaseous precursor to the film too far uphill, by a mean 1.6 to 1.9 eV a molecule (47% to 57% of the mean size). Their spread doesn't show this error, and how it's shared among the steps is unknown."], "members": [{"member": "Al₃Ti(110)", "note": "Ti(CH3CH(CH2)CH3)I3* has a moment in r²SCAN+rVV10 that differs from rev-vdW-DF2's by over 2 μB, so that energy may include the slab's own magnetism.", "rev-vdW-DF2": -0.05, "r²SCAN+rVV10": 0.02, "optB88-vdW": -0.06, "RPBE": -0.39}, {"member": "γ-TiAl(110)", "rev-vdW-DF2": 0.04, "r²SCAN+rVV10": 0.1, "optB88-vdW": 0.02, "RPBE": -0.33}], "agreement": {"margin": 0.05, "all methods but RPBE": {"on_each_member's_sign": {"agree": 0, "disagree": 0, "too_close_to_tell": 2}, "on_each_pair's_order": {"agree": 1, "disagree": 0}}, "all methods": {"on_each_member's_sign": {"agree": 0, "disagree": 1, "too_close_to_tell": 1}, "on_each_pair's_order": {"agree": 1, "disagree": 0}}, "r²SCAN+rVV10 against rev-vdW-DF2": {"on_each_member's_sign": {"agree": 0, "disagree": 0, "too_close_to_tell": 2}, "on_each_pair's_order": {"agree": 1, "disagree": 0}, "mean_difference": 0.065, "mean_absolute_difference_as_percent_of_the_mean_size": null, "mean_absolute_difference_in_changes_between_members_as_percent_of_their_mean_size": 11.1}, "optB88-vdW against rev-vdW-DF2": {"on_each_member's_sign": {"agree": 0, "disagree": 0, "too_close_to_tell": 2}, "on_each_pair's_order": {"agree": 1, "disagree": 0}, "mean_difference": -0.015, "mean_absolute_difference_as_percent_of_the_mean_size": null, "mean_absolute_difference_in_changes_between_members_as_percent_of_their_mean_size": 11.1}, "RPBE against rev-vdW-DF2": {"on_each_member's_sign": {"agree": 0, "disagree": 0, "too_close_to_tell": 2}, "on_each_pair's_order": {"agree": 1, "disagree": 0}, "mean_difference": -0.355, "mean_absolute_difference_as_percent_of_the_mean_size": null, "mean_absolute_difference_in_changes_between_members_as_percent_of_their_mean_size": 33.3}}}, {"quantity": "the barrier, as the rise from the reactants to the highest of them, the top and the products, in eV", "methods_and_checks": ["Plane-wave PAW DFT. rev-vdW-DF2 made the structures and vibrations, from starts that learned potentials proposed, and r²SCAN+rVV10, optB88-vdW and RPBE are single points on those structures. optB88-vdW is close kin to rev-vdW-DF2, so their agreement shows little, and RPBE has no dispersion, so it binds large fragments too weakly. A star marks what is adsorbed. Each fragment is alone in its cell on a clean face, where a film that grows is crowded and rough. Energies are electronic, with no zero-point energy unless they say so. Against 15 barriers of small molecules on Ru, Rh, Ir and NiAl, derived from measurements (three are those of functionals that match molecular beams, one of them RPBE), the mean absolute error was 0.41 eV (46% of the mean size) in rev-vdW-DF2, 0.50 (55%) in r²SCAN+rVV10, 0.35 (39%) in optB88-vdW and 0.16 (18%) in RPBE. On average rev-vdW-DF2 put the 7 from the gas 0.56 eV (77%) too low, the 5 splittings on the surface 0.29 eV (31%) too low and the 3 recombinations 0.28 eV (22%) too high. In rev-vdW-DF2, 29 differences between them of over 0.2 eV (0.87 on average) were 58% off, and 86% had the right sign. So rev-vdW-DF2 missed our pass mark (0.2 eV and 25%, with differences under 50% off and 85% right in sign). RPBE met it. Trends between faces are barely tested. No measured case had a halogen, a precursor or a large ligand, or was on Mo or a silicide. In all 26 whole reactions that were checked against tabulated enthalpies (of metal halides, carbonyls and RuO₄), all four methods put the way from the gaseous precursor to the film too far uphill, by a mean 1.6 to 1.9 eV a molecule (47% to 57% of the mean size). Their spread doesn't show this error, and how it's shared among the steps is unknown."], "members": [{"member": "Al₃Ti(110)", "note": "Ti(CH3CH(CH2)CH3)I3* has a moment in r²SCAN+rVV10 that differs from rev-vdW-DF2's by over 2 μB, so that energy may include the slab's own magnetism. The top has a moment in r²SCAN+rVV10 that differs from rev-vdW-DF2's by over 2 μB, so that energy may include the slab's own magnetism. The top had the program's warning on its electronic state: unconfirmed state.", "rev-vdW-DF2": 0.4, "r²SCAN+rVV10": 0.42, "optB88-vdW": 0.38, "RPBE": 0.3}, {"member": "γ-TiAl(110)", "rev-vdW-DF2": 0.36, "r²SCAN+rVV10": 0.39, "optB88-vdW": 0.34, "RPBE": 0.27}], "agreement": {"margin": 0.05, "all methods but RPBE": {"on_each_member's_sign": {"agree": 2, "disagree": 0}, "on_each_pair's_order": {"agree": 0, "disagree": 0, "too_close_to_tell": 1}}, "all methods": {"on_each_member's_sign": {"agree": 2, "disagree": 0}, "on_each_pair's_order": {"agree": 0, "disagree": 0, "too_close_to_tell": 1}}, "r²SCAN+rVV10 against rev-vdW-DF2": {"on_each_member's_sign": {"agree": 2, "disagree": 0}, "on_each_pair's_order": {"agree": 0, "disagree": 0, "too_close_to_tell": 1}, "mean_difference": 0.025, "mean_absolute_difference_as_percent_of_the_mean_size": 6.6, "mean_absolute_difference_in_changes_between_members_as_percent_of_their_mean_size": null}, "optB88-vdW against rev-vdW-DF2": {"on_each_member's_sign": {"agree": 2, "disagree": 0}, "on_each_pair's_order": {"agree": 0, "disagree": 0, "too_close_to_tell": 1}, "mean_difference": -0.02, "mean_absolute_difference_as_percent_of_the_mean_size": 5.3, "mean_absolute_difference_in_changes_between_members_as_percent_of_their_mean_size": null}, "RPBE against rev-vdW-DF2": {"on_each_member's_sign": {"agree": 2, "disagree": 0}, "on_each_pair's_order": {"agree": 0, "disagree": 0, "too_close_to_tell": 1}, "mean_difference": -0.095, "mean_absolute_difference_as_percent_of_the_mean_size": 25.0, "mean_absolute_difference_in_changes_between_members_as_percent_of_their_mean_size": null}}}]}